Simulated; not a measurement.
{"formula": "Ge8Te7Se", "space_group": "R3m", "property": "Seebeck coefficient against doping and temperature", "of": {"carriers": "electrons"}, "method": {"name": "Boltzmann equation at a constant relaxation time, on r²SCAN's bands with spin–orbit coupling and without rVV10", "program": "The DFT code and BoltzTraP2 26.3.1", "known_error": "In our tests on 18 doped crystals with gaps under 1 eV in r²SCAN, it missed 76 measured coefficients by 24 μV/K in the median, and nine in ten by under 100."}, "notes": ["BoltzTraP2 interpolated the bands from 591 k-points that symmetry leaves distinct, and misses further points near the edges by about 6 meV.", "Each mass is that of one parabolic band with as many electrons and the same conductivity or Seebeck coefficient. Those are of the electrons alone, and count the undoped crystal's own among them.", "The values without an axis are for grains of all orientations side by side.", "While one sign of carrier conducts, the coefficient depends on how the relaxation time changes with energy, and not on its length. The second set of values has scattering in proportion to the density of states, which in doped crystals missed measurements by more, nearly always falling short, and sometimes had the wrong sign.", "Doping only moves the Fermi level in the static crystal's bands, which is crude at 10²¹ per cm³. Phonon drag and polarons are left out, and whether the crystal can be so doped or so heated isn't calculated."], "caution": "Some of these results are doubtful; see the notes after them.", "structure": {"cell": {"a": 8.284, "c": 21.624}, "sites": [["Ge", "3a", 0, 0, 0], ["Ge", "3a", 0, 0, 0.4993], ["Ge", "9b", 0.1585, 0.8415, 0.8318], ["Ge", "9b", 0.1654, 0.8346, 0.334], ["Te", "3a", 0, 0, 0.2663], ["Te", "9b", 0.1665, 0.8335, 0.0991], ["Te", "9b", 0.1666, 0.8334, 0.5991], ["Se", "3a", 0, 0, 0.7716]], "relaxed_in": "r²SCAN+rVV10", "starting_structure": "an ordered model of a disordered alloy, made by putting other elements into a structure from the Materials Project or the Crystallography Open Database and relaxing it with the learned potential PET-OMat"}, "values": {"net_doping_per_cm3": [1e+18, 1e+19, 1e+20, 1e+21], "seebeck_coefficient_microvolt_per_K": {"300 K": [-312, -145, -82, -58], "600 K": [-99, -270, -168, -113], "900 K": [75, -129, -249, -156]}, "seebeck_coefficient_with_scattering_by_density_of_states_microvolt_per_K": {"300 K": [-236, -76, -4, -4], "600 K": [-244, -156, -31, -11], "900 K": [-92, -145, -75, -23]}, "seebeck_coefficient_by_axis_microvolt_per_K": {"a": {"300 K": [-337, -170, -100, -61], "600 K": [49, -305, -199, -119], "900 K": [159, -68, -280, -164]}, "c": {"300 K": [-301, -133, -66, -51], "600 K": [-249, -246, -136, -101], "900 K": [-78, -212, -213, -143]}}, "conductivity_over_relaxation_time_1e18_per_ohm_m_s": {"300 K": [0.13, 1.1, 7.7, 59], "600 K": [0.21, 0.92, 7.3, 58], "900 K": [1.3, 1.4, 6.8, 56]}, "conductivity_over_relaxation_time_by_axis_1e18_per_ohm_m_s": {"a": {"300 K": [0.057, 0.56, 5.4, 58], "600 K": [0.16, 0.57, 5.5, 56], "900 K": [1.2, 1.2, 5.6, 55]}, "c": {"300 K": [0.28, 2.3, 12, 61], "600 K": [0.32, 1.6, 11, 61], "900 K": [1.4, 1.8, 9.2, 59]}}, "undoped_seebeck_coefficient_microvolt_per_K": {"300 K": 70, "600 K": 119, "900 K": 100}, "undoped_seebeck_coefficient_with_scattering_by_density_of_states_microvolt_per_K": {"300 K": -472, "600 K": -196, "900 K": -80}, "undoped_seebeck_coefficient_by_axis_microvolt_per_K": {"a": {"300 K": 422, "600 K": 276, "900 K": 182}, "c": {"300 K": -286, "600 K": -112, "900 K": -56}}, "undoped_conductivity_over_relaxation_time_1e18_per_ohm_m_s": {"300 K": 0.0022, "600 K": 0.2, "900 K": 1.3}, "undoped_conductivity_over_relaxation_time_by_axis_1e18_per_ohm_m_s": {"a": {"300 K": 0.0016, "600 K": 0.18, "900 K": 1.3}, "c": {"300 K": 0.0032, "600 K": 0.24, "900 K": 1.3}}, "undoped_carriers_of_each_sign_per_cm3": {"300 K": 8200000000000000.0, "600 K": 9.2e+17, "900 K": 7.1e+18}, "fermi_level_above_the_conduction_band_bottom_eV": {"300 K": [-0.03, 0.05, 0.2, 0.42], "600 K": [-0.11, 0.0, 0.16, 0.4], "900 K": [-0.12, -0.07, 0.1, 0.37]}, "conductivity_mass_in_electron_masses": {"300 K": [0.22, 0.25, 0.37, 0.48], "600 K": [0.29, 0.31, 0.38, 0.49], "900 K": [0.37, 0.38, 0.42, 0.5]}, "seebeck_mass_in_electron_masses": {"300 K": [0.24, 0.27, 0.61, 2.0], "600 K": [0.4, 0.44, 0.78, 2.1], "900 K": [0.79, 0.81, 1.1, 2.2]}, "highest_power_factor_over_relaxation_time_1e10_W_per_m_K2_s": {"300 K": 20, "600 K": 73, "900 K": 140}, "doping_at_that_power_factor_per_cm3": {"300 K": 1e+21, "600 K": 1e+21, "900 K": 1e+21}, "seebeck_coefficient_at_that_power_factor_microvolt_per_K": {"300 K": -58, "600 K": -113, "900 K": -156}, "with_a_coefficient_of_at_least_100_microvolt_per_K": {"highest_power_factor_over_relaxation_time_1e10_W_per_m_K2_s": {"300 K": 2.7}, "doping_at_that_power_factor_per_cm3": {"300 K": 3e+19}, "seebeck_coefficient_at_that_power_factor_microvolt_per_K": {"300 K": -100}}, "gap_of_these_bands_eV": 0.36}, "ground_state": {"method": "r²SCAN+rVV10", "program": "dft", "energy_above_hull_meV_per_atom": 37, "magnetic_order": "none"}, "notes_on_the_results": {"notes": ["The undoped crystal's own electrons and holes change the coefficient by 10 μV/K or more up to 10¹⁹ per cm³ at 600 K and up to 10¹⁹ at 900 K, and the second set's often at heavier doping and lower temperature too. Those values, of which some even have their sign reversed, hang on the gap, and on giving electrons and holes the same relaxation time. r²SCAN usually makes a gap too narrow. HSE06 gives these bands a gap of 0.52 eV.", "The bands have a gap of 0.36 eV, against a gap of 0.45 eV without spin–orbit coupling.", "Within 0.3 eV of their bottom, the conduction bands have minima at Γ (one valley), at Γ (one valley, 0.16 eV higher) and at Γ (one valley, 0.18 eV higher).", "The undoped values hang on the gap, and the coefficient above all on the assumption that electrons and holes have the same relaxation time. At 300, 600 and 900 K the two sets disagree even in its sign, so the bands alone don't settle it. At 300 K they hold only for a perfect crystal, since a real one's defects can outnumber so few carriers.", "The highest power factor is sought among the dopings of 10¹⁷ to 10²¹ per cm³ that give the coefficient the carriers' own sign, and leave the Fermi level within 0.5 eV of the gap. At 300, 600 and 900 K it is still rising at one of those limits. At 300 K its coefficient is under 100 μV/K in size, so the carriers' own conduction of heat would leave a poor thermoelectric.", "The remaining notes are on the crystal's structure and ground state.", "In r²SCAN+rVV10, a gap as narrow as this crystal's is often half the real one, or less."]}, "run_times": {"this_property": ["r²SCAN single point (16 atoms, 3×3×3 k-mesh): 13 s on 4 vCPUs (Intel Xeon 6975P-C).", "r²SCAN single point (16 atoms, 98 k-points): 8 s on 16 vCPUs (AMD EPYC).", "r²SCAN single point with band energies (16 atoms, 4×4×4 k-mesh, bands at 51 k-points): 17 s on 16 vCPUs (AMD EPYC).", "r²SCAN single point with band energies, 3 runs (16 atoms, 4×4×4 k-mesh): from 40 s (bands at 22 k-points) to 55 s (bands at 25 k-points) on 4 vCPUs (Intel Xeon), summing to 2.3 min.", "r²SCAN+SOC single point with band energies, 6 runs (16 atoms, 4×4×4 k-mesh): from 46 s (bands at 16 k-points) to 3.1 min (bands at 126 k-points) on 16 vCPUs (AMD EPYC), summing to 14 min.", "BoltzTraP2, band interpolation and Boltzmann transport (16 atoms, 34 bands, 591 irreducible k-points): 15 s on 4 vCPUs (AMD EPYC).", "BoltzTraP2, band interpolation and search for valleys (16 atoms, 34 bands, 591 irreducible k-points): 12 s on 4 vCPUs (AMD EPYC).", "Together these used 4.0 vCPU-hours."]}}